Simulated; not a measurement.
{"formula": "InGa3Se4", "space_group": "P6_3mc", "property": "electric field gradients and quadrupole couplings", "method": {"name": "r²SCAN+rVV10", "program": "dft", "known_error": "In our tests on 74 crystals, 83 quadrupole couplings of various elements lay typically 10% from the measured ones, and within 25% four times in five, though small ones can be far off."}, "notes": ["The gradients are for atoms at rest. Vzz is the tensor's principal value of largest size. A coupling is the size of eQVzz/h, for the isotope's tabulated quadrupole moment Q (Stone, IAEA, INDC(NDS)-0833, 2021). A site's number counts its element's sites in the structure's order.", "Spin–orbit coupling is left out, which can move the gradients at and beside In. In our tests it moved some heavy elements' by next to nothing, and Bi's in Bi₂Se₃ by over half.", "The remaining notes are on the crystal's structure and ground state.", "The gap in r²SCAN+rVV10 is typically 20 to 30% too narrow, by our tests."], "structure": {"cell": {"a": 3.814, "c": 32.636}, "sites": [["In", "2a", 0, 0, 0], ["Ga", "2a", 0, 0, 0.08], ["Ga", "2b", "1/3", "2/3", 0.249], ["Ga", "2b", "1/3", "2/3", 0.3236], ["Se", "2a", 0, 0, 0.2143], ["Se", "2a", 0, 0, 0.3581], ["Se", "2b", "1/3", "2/3", 0.4577], ["Se", "2b", "1/3", "2/3", 0.6148]], "relaxed_in": "r²SCAN+rVV10", "starting_structure": "a calculated one, made by putting other elements into a structure from the Materials Project or the Crystallography Open Database and relaxing it with the learned potential PET-OMat"}, "values": {"sites": {"In": {"Vzz_1e21_V_per_m2": -14.4, "asymmetry": 0.0, "isotope": "115In", "quadrupole_coupling_size_MHz": 269, "highest_NQR_line_MHz": 44.9}, "Ga1": {"Vzz_1e21_V_per_m2": -7.04, "asymmetry": 0.0, "Vzz_axis": "along c (towards a neighbouring In)", "isotope": "69Ga", "quadrupole_coupling_size_MHz": 29.1, "highest_NQR_line_MHz": 14.6}, "Ga2": {"Vzz_1e21_V_per_m2": -8.42, "asymmetry": 0.0, "Vzz_axis": "along c (towards a neighbouring Ga)", "isotope": "69Ga", "quadrupole_coupling_size_MHz": 34.8, "highest_NQR_line_MHz": 17.4}, "Ga3": {"Vzz_1e21_V_per_m2": -8.22, "asymmetry": 0.0, "Vzz_axis": "along c (towards a neighbouring Ga)", "isotope": "69Ga", "quadrupole_coupling_size_MHz": 34.0, "highest_NQR_line_MHz": 17.0}, "Se1": {"Vzz_1e21_V_per_m2": -12.4, "asymmetry": 0.0}, "Se2": {"Vzz_1e21_V_per_m2": -12.3, "asymmetry": 0.0}, "Se3": {"Vzz_1e21_V_per_m2": 1.68, "asymmetry": 0.0}, "Se4": {"Vzz_1e21_V_per_m2": -12.1, "asymmetry": 0.0}}}, "ground_state": {"method": "r²SCAN+rVV10", "program": "dft", "energy_above_hull_meV_per_atom": 19, "magnetic_order": "none"}, "notes_on_the_results": {"notes": ["By Löwdin's projections, Ga1's p orbital along the axis of Vzz holds 0.75 electrons, and the two across it 0.53 each on average; Ga2's p orbital along the axis of Vzz holds 0.74 electrons, and the two across it 0.52 each on average; Ga3's p orbital along the axis of Vzz holds 0.74 electrons, and the two across it 0.53 each on average. These counts move charge from anions to cations, so they compare only between sites with like neighbours, and to about 0.03 electron. In our tests such counts followed large changes of a gradient, but not always those of about 10%."]}, "run_times": {"this_property": ["r²SCAN+rVV10 single point with electric field gradients (16 atoms, 200 k-points): 16 s on 16 vCPUs (AMD EPYC).", "r²SCAN+rVV10 single point (16 atoms, 200 k-points): 70 s on 16 vCPUs (Intel Xeon).", "Together these used 23 vCPU-minutes."]}}